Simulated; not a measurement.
{"formula": "Mg2GeSe4", "space_group": "Pnma", "property": "relaxed structure and ground state", "method": {"name": "MS2", "program": "VASP 6.6.1", "in_general": "The crystal is relaxed with density functional theory in VASP, a plane-wave PAW code, using MS2, a meta-GGA functional, with spin. DFT starts from a learned potential's guess (PET-MAD or PET-OMat) where that lies near the starting structure, and from the starting structure too where the guess goes far. A few collinear magnetic orders are tried wherever a moment survives, and the relaxation keeps the starting symmetry unless such an order lowers it. All this is at 0 K, for perfectly ordered crystals, without zero-point energy, spin–orbit coupling, a Hubbard U or long-range dispersion forces. VASP gives the energies, forces and stresses, and our own optimiser moves the atoms and the cell, with the stress corrected for the finite cutoff. In our tests, runs on one structure settled in states up to 0.17 eV per atom apart, and volumes were up to 8% too small."}, "structure": {"cell": {"a": 13.461, "b": 7.825, "c": 6.318}, "sites": [["Mg", "4a", 0, 0, 0], ["Mg", "4c", 0.2308, 0.25, 0.4972], ["Ge", "4c", 0.4117, 0.25, 0.9133], ["Se", "4c", 0.0706, 0.25, 0.7475], ["Se", "4c", 0.4069, 0.25, 0.2819], ["Se", "8d", 0.168, 0.5163, 0.2459]], "relaxed_in": "MS2", "starting_structure": "a calculated one from the Materials Project", "before_relaxation": {"space_group": "Pnma", "cell": {"a": 13.5, "b": 7.854, "c": 6.338}, "sites": [["Mg", "4a", 0, 0, 0], ["Mg", "4c", 0.2308, 0.25, 0.4973], ["Ge", "4c", 0.4114, 0.25, 0.9104], ["Se", "4c", 0.0708, 0.25, 0.7481], ["Se", "4c", 0.4071, 0.25, 0.2784], ["Se", "8d", 0.1681, 0.5156, 0.245]]}}, "values": {"volume_Å3_per_atom": 23.77, "density_g_per_cm3": 4.36, "formation_energy_eV_per_atom": -0.931, "band_gap_eV": 1.97, "least_direct_gap_eV": 2.1, "magnetic_order": "none"}, "notes_on_the_results": {"notes": ["Relaxed Mg₂GeSe₄: space group Pnma, 28 atoms in the primitive cell, 23.77 Å³ per atom, 4.36 g/cm³", "Neighbours: Mg1 has 6 Se (4 at 2.70 and 2 at 2.75 Å) [MgSe₆ octahedron, angles 83 to 97°]. Mg2 has 6 Se at 2.67 to 2.77 Å [MgSe₆ octahedron, angles 82 to 98°]. Ge has 4 Se (1 at 2.33 and 3 at 2.37 Å) [GeSe₄ tetrahedron, angles 101 to 117°]. Se1 has 1 Ge at 2.37 Å and 3 Mg (1 at 2.67 and 2 at 2.70 Å). Se2 has 1 Ge at 2.33 Å and 3 Mg (2 at 2.70 and 1 at 2.73 Å). Se3 has 1 Ge at 2.37 Å and 3 Mg (2 at 2.75 and 1 at 2.77 Å). The shortest Mg–Ge distance is 3.47 Å and Mg–Mg 3.91 Å.", "Formation energy: −0.931 eV per atom, from hcp Mg (space group P6_3/mmc), Ge (space group Fd-3m) and trigonal Se (space group P3_121).", "Magnetism: no moments survive from a start with parallel spins.", "Band gap (MS2): 1.97 eV, indirect, from Γ to a point near k = (0, 0, 0.33). The least direct gap is 2.10 eV, at a point near k = (0, 0, 0.3). Here k is in the reciprocal axes of the conventional cell."]}, "run_times": {"this_calculation": ["The learned potential PET-MAD, first guess at the structure, which DFT may not use (28 atoms): 11 s on 4 vCPUs (Intel Xeon).", "VASP, MS2 single point, 2 runs (28 atoms): 5.8 min (8 k-points, spin-polarised, light settings) and 6.1 min (36 k-points) on 16 vCPUs (AMD EPYC).", "The learned potential PET-OMat, finite-difference Hessian to precondition DFT's relaxation (28 atoms): 13 s on 4 vCPUs (Intel Xeon).", "VASP, MS2 relaxation (28 atoms, 8 k-points, 3 steps): 10 min on 16 vCPUs (AMD EPYC).", "VASP, MS2 single point with band energies (28 atoms, 18 k-points, bands at 60 k-points): 26 min on 16 vCPUs (AMD EPYC).", "Together these used 13 vCPU-hours."]}}